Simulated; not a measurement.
{"formula": "Cd0.25Zn0.75GeP2", "space_group": "I-42d", "property": "random alloy", "of": {"alloy": "Cd1-xZnxGeP2", "x": 0.75}, "method": {"name": "r²SCAN on a special quasirandom cell of 128 atoms, at 0 K and without the entropy of mixing; the gap is HSE06's without spin–orbit coupling, self-consistent on one k-point, plus what a dense mesh adds in the end members, and with degenerate band edges averaged", "program": "The DFT code, and icet 4.0 for the arrangement", "known_error": "In our tests on 14 alloys of tetrahedral semiconductors, the gap (with spin–orbit coupling, where that was calculated) was on average 0.2 eV narrower than the measured one (mostly at low temperature); outside the nitrides the bowing was on average 0.1 eV off, and usually too small; and six alloys' interaction parameters lay on average 0.03 eV from those fitted to phase diagrams, usually above."}, "notes": ["The distances are means over each shared site's 4 nearest atoms.", "Our list of phases has no other structure of this formula, so none was compared.", "Coordinates of k are in the reciprocal axes of the conventional cell."], "structure": {"cell": {"a": 5.52, "c": 10.782}, "sites": [[{"Cd": 0.25, "Zn": 0.75}, "4a", 0, 0, 0], ["Ge", "4b", 0, 0, 0.5], ["P", "8d", 0.2617, 0.25, 0.125]], "relaxed_in": "r²SCAN", "starting_structure": "one between the relaxed CdGeP2 and ZnGeP2, both begun in the structure of CdGeP2, which is a measured one from the Crystallography Open Database"}, "values": {"band_gap_eV": 1.91, "band_gap_with_spin_orbit_eV": 1.9, "gap_type": "indirect", "valence_top_at": "Γ", "conduction_bottom_at": "near k = (0.14, 0, 1)", "least_direct_gap_eV": 2.07, "gaps_to_the_conduction_edge_at_other_points_eV": {"zone-boundary point k = (0.5, 0.5, 0)": 1.98}, "bowing_at_this_x_eV": 0.15, "end_members_gaps_in_this_structure_eV": {"CdGeP2": 1.67, "ZnGeP2": 1.89}, "mixing_energy_meV_per_atom": 9.1, "interaction_parameter_eV_per_shared_site": 0.194, "formation_energy_eV_per_atom": -0.251, "density_g_per_cm3": 4.28, "volume_Å3_per_atom": 20.53, "volume_above_vegards_law_percent": 0.1, "mean_nearest_neighbour_distances_Å": {"Cd–P": 2.51, "Zn–P": 2.38}}, "ground_state": {"method": "r²SCAN", "program": "dft", "energy_above_hull_meV_per_atom": 9}, "notes_on_the_results": {"notes": ["The bowing is of the gap from Γ to near k = (0.14, 0, 1), which is 2.10 eV in CdGeP2 and 1.89 in ZnGeP2.", "The structure is the supercell's average, in CdGeP2's symmetry, and the atoms lie up to 0.15 Å from its sites. A learned potential took the relaxation's first steps, and DFT finished it.", "The formation energy is relative to hcp Cd, hcp Zn, diamond Ge and black P (measured enthalpies start from red P or else from white P, which lies higher)."]}, "run_times": {"this_property": ["r²SCAN single point, 7 runs (8 atoms): from 6 s (75 k-points, spin-polarised) to 13 s (128 k-points) on 4 vCPUs (AMD EPYC), summing to 62 s.", "r²SCAN relaxation, 3 runs (8 atoms): from 6 s (75 k-points, 4 steps) to 7 s (36 k-points, 5 steps) on 4 vCPUs (AMD EPYC), summing to 20 s.", "r²SCAN relaxation (128 atoms, 2×2×2 k-mesh, 4 steps): 2.4 min on 16 vCPUs (AMD EPYC).", "r²SCAN single point with band energies, 6 runs (8 atoms): from 4 s (75 k-points, bands at 3 k-points) to 12 s (75 k-points, bands at 62 k-points) on 4 vCPUs (AMD EPYC), summing to 45 s.", "r²SCAN single point with band energies (128 atoms, 1 k-point, bands at 6 k-points): 80 s on 16 vCPUs (AMD EPYC).", "The learned potential PET-MAD, first guess at the structure, which DFT may not use (8 atoms): 14 s on 4 vCPUs (AMD EPYC).", "The learned potential PET-MAD, relaxations of the shaken end members, with the choice of their supercell (128 atoms): 78 s on 4 vCPUs (AMD EPYC).", "HSE06 single point with band energies, 4 runs (8 atoms, bands at 4 k-points): from 18 s (16 k-points) to 31 s (5×5×5 k-mesh) on 16 vCPUs (AMD EPYC), summing to 95 s.", "icet and the learned potential PET-MAD, search for a special quasirandom structure, and its relaxation to start DFT from (128 atoms): 83 s on 4 vCPUs (AMD EPYC).", "r²SCAN+SOC single point with band energies, 2 runs (8 atoms, 16 k-points, bands at 4 k-points): 14 to 18 s each on 4 vCPUs (AMD EPYC).", "HSE06 single point with unfolded bands (128 atoms, 1 k-point, bands at 3 k-points): 31 min on 32 vCPUs (AMD EPYC).", "Together these used 18 vCPU-hours.", "Its runs, timed or not, include those on its pure end members."]}}